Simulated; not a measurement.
{"material": "amorphous Si₅₇Al₁₆Mg₁₆Sr₁₁ oxide", "family": "silicate glasses and oxynitrides", "design": {"base": "Si", "second": "Al", "second_percent": 16, "third": "Mg", "third_percent": 16, "fourth": "Sr", "fourth_percent": 11, "nitrogen": 0}, "nominal_atomic_percent": {"Al": 6.04, "Mg": 6.04, "O": 62.26, "Si": 21.51, "Sr": 4.15}, "method": "One cell of this glass, which learned potentials quenched from the melt and DFT then relaxed. One cell's values scatter about the glass's. Springs kept the hot anions from pairing. So fast a quench leaves more disorder than a real glass has, and the composition may really crystallise or unmix. VASP then calculated the cells in r²SCAN+rVV10 at one k-point, without spin. A learned potential proposes how the ions follow a strain or a field, and directions in which it slides are pinned. That can leave one cell's modulus a fifth too high. The moduli are Voigt's averages, an upper bound. Neighbours are counted within 1.32 times the cation's usual distance to its three nearest anions, and their means are over the cations. The mean bond length averages each kind of bond's median. The formation energy is from the elements' crystals and molecules, with no correction. The electrons' responses are plain r²SCAN's. The spectrum is of independent electrons on a finer mesh, with the empty bands raised by HSE06's shift. Tauc's line is fitted where α is 30,000 to 200,000 per cm, and no gap is given where it ends well below the cells' lowest transitions. The index is at 633 nm, from ε∞ in a finite field, with that spectrum's dispersion.", "check_against_measurements": {"summary": "Against measurements on dense films and bulk glasses of oxides and oxynitrides, this method's mean error, and its root-mean-square error in a change, were: density 1% low and 5% (45 cases); Young's modulus 18% low and 21% (29 cases); index 1% high and 3% (34 cases); dielectric constant κ 3% low and 37% (76 cases); Tauc gap 13% low and 23% (31 cases, and 1 with no value). Over amorphous materials of all sorts, they were 1% high and 2% for 50 bond lengths, and 1% high and 13% for 53 coordination numbers. No formation energy or thermal conductivity was compared.", "properties": {"density": {"bar": "met", "least_change_taken_as_resolved": "12%"}, "Young's modulus": {"bar": "missed, with an error in a change of 21% (23% among films), against a bar of 11% and 64% for predicting no change", "least_change_taken_as_resolved": "26%"}, "refractive index": {"bar": "missed, with an error in a change of 4.1% among films, against a bar of 3.5% and 19% for predicting no change", "least_change_taken_as_resolved": "7%"}, "dielectric constant κ": {"bar": "missed, with an error in a change of 37% (45% among films), against a bar of 15% and 90% for predicting no change", "least_change_taken_as_resolved": "57%"}, "Tauc gap": {"bar": "missed, with an error in a change of 23%, against a bar of 9% and 39% for predicting no change", "least_change_taken_as_resolved": "26%"}, "mean bond length": {"bar": "missed, with an error in a change of 2.7% among films, against a bar of 2% and 22% for predicting no change", "least_change_taken_as_resolved": "4%"}, "mean coordination number": {"bar": "missed, with an error in a change of 13% (15% among films), against a bar of 10% and 69% for predicting no change", "least_change_taken_as_resolved": "17%"}}}, "atoms_in_the_cell": {"Al": 6, "Mg": 6, "O": 63, "Si": 22, "Sr": 4}, "density_g_per_cm3": 2.883, "youngs_modulus_gpa": 93.781, "mean_coordination": 4.474, "mean_bond_length_angstrom": 1.892, "formation_energy_ev_per_atom": -3.081, "static_dielectric_constant": 6.37, "refractive_index": 1.581, "tauc_gap_ev": 6.16, "bulk_modulus_gpa": 67.561, "shear_modulus_gpa": 36.961, "electronic_dielectric_constant": 2.465, "hse06_gap_between_levels_at_gamma_ev": 5.485, "failures": [], "structure_from_the_learned_potential": {"cubic_cell_side_angstrom": 10.975, "positions_angstrom": {"Al": [[7.172, 5.166, 0.808], [9.731, 0.465, 5.363], [8.823, 4.644, 6.622], [5.525, 8.248, 5.023], [3.786, 4.708, 7.418], [3.866, 8.045, 7.535]], "Mg": [[4.242, 0.974, 3.177], [1.143, 10.356, 3.628], [2.82, 7.122, 10.48], [7.699, 1.978, 8.119], [1.024, 8.209, 1.583], [7.822, 9.921, 8.737]], "O": [[3.42, 2.529, 4.007], [6.761, 7.176, 9.222], [3.943, 9.995, 1.374], [5.525, 8.055, 0.604], [3.361, 0.432, 6.702], [1.384, 8.42, 10.349], [6.057, 2.507, 8.966], [5.752, 1.877, 5.65], [2.977, 1.281, 1.514], [0.765, 6.09, 8.202], [10.22, 1.251, 6.875], [10.831, 6.054, 3.383], [2.497, 10.792, 10.25], [7.662, 5.922, 6.895], [9.609, 4.492, 8.162], [1.049, 6.694, 5.634], [1.43, 4.112, 4.064], [9.532, 7.437, 5.088], [7.945, 0.659, 4.687], [5.058, 8.487, 3.191], [0.689, 8.477, 3.642], [0.057, 0.779, 4.311], [2.146, 4.318, 6.763], [2.602, 9.195, 8.117], [2.832, 3.91, 1.79], [9.797, 6.736, 9.69], [7.699, 3.259, 6.548], [10.136, 3.58, 2.879], [0.148, 2.122, 9.035], [5.632, 7.759, 6.963], [5.139, 4.256, 6.535], [6.133, 4.754, 10.49], [8.579, 9.004, 10.289], [6.442, 4.029, 4.302], [1.954, 2.725, 10.615], [6.085, 0.941, 2.824], [7.297, 8.784, 5.002], [0.167, 4.549, 10.257], [7.083, 0.256, 7.204], [10.073, 4.461, 5.381], [3.785, 8.756, 5.81], [8.111, 10.095, 2.44], [4.25, 7.654, 9.334], [8.062, 6.656, 0.636], [2.976, 10.747, 4.183], [1.256, 10.256, 1.615], [10.452, 2.322, 0.596], [9.663, 9.826, 5.913], [8.319, 3.878, 0.961], [8.178, 8.367, 7.397], [4.524, 2.67, 0.019], [5.935, 9.686, 9.414], [8.645, 1.55, 2.205], [6.22, 5.542, 2.235], [3.026, 7.561, 1.417], [3.998, 4.295, 9.063], [3.162, 6.427, 7.235], [5.958, 6.588, 4.609], [3.987, 5.112, 3.761], [10.14, 8.086, 1.112], [5.41, 10.426, 5.215], [0.316, 10.468, 8.824], [8.923, 0.662, 9.106]], "Si": [[7.585, 0.529, 2.935], [2.946, 3.926, 3.434], [4.373, 8.441, 1.75], [3.743, 10.381, 5.552], [10.496, 5.461, 9.06], [0.063, 7.265, 4.461], [5.621, 5.327, 3.711], [1.651, 9.629, 9.318], [0.388, 2.958, 10.379], [10.387, 0.811, 8.425], [7.026, 7.174, 7.622], [2.608, 10.765, 0.91], [9.149, 7.62, 10.89], [5.268, 3.618, 9.832], [10.82, 4.532, 3.957], [6.578, 0.497, 5.704], [3.098, 2.731, 0.742], [1.636, 5.871, 6.869], [6.245, 3.415, 5.778], [9.324, 2.916, 1.673], [5.68, 8.188, 9.946], [8.658, 8.614, 5.826]], "Sr": [[4.537, 0.576, 8.812], [9.735, 10.585, 0.707], [7.594, 7.786, 2.729], [1.672, 2.039, 5.738]]}}, "structure_relaxed_by_dft": {"cubic_cell_side_angstrom": 10.957, "positions_angstrom": {"Al": [[7.146, 5.17, 0.801], [9.708, 0.484, 5.345], [8.81, 4.621, 6.609], [5.515, 8.254, 5.017], [3.772, 4.696, 7.411], [3.864, 8.026, 7.529]], "Mg": [[4.233, 0.982, 3.197], [1.126, 10.359, 3.613], [2.822, 7.094, 10.487], [7.7, 1.978, 8.11], [1.023, 8.197, 1.586], [7.81, 9.912, 8.72]], "O": [[3.422, 2.538, 4.02], [6.753, 7.153, 9.207], [3.932, 9.962, 1.361], [5.523, 8.03, 0.611], [3.344, 0.437, 6.701], [1.392, 8.399, 10.338], [6.057, 2.496, 8.95], [5.735, 1.861, 5.635], [2.98, 1.275, 1.529], [0.741, 6.083, 8.162], [10.192, 1.26, 6.862], [10.799, 6.053, 3.363], [2.483, 10.783, 10.23], [7.657, 5.905, 6.876], [9.588, 4.458, 8.152], [1.059, 6.69, 5.607], [1.427, 4.122, 4.047], [9.518, 7.436, 5.076], [7.926, 0.654, 4.674], [5.052, 8.477, 3.197], [0.688, 8.479, 3.629], [0.045, 0.808, 4.288], [2.137, 4.305, 6.745], [2.607, 9.181, 8.1], [2.862, 3.916, 1.795], [9.773, 6.72, 9.668], [7.688, 3.239, 6.529], [10.126, 3.575, 2.853], [0.187, 2.11, 9.008], [5.625, 7.758, 6.956], [5.129, 4.24, 6.537], [6.098, 4.763, 10.471], [8.566, 8.993, 10.264], [6.426, 4.025, 4.294], [1.963, 2.722, 10.619], [6.064, 0.925, 2.817], [7.287, 8.798, 5.0], [0.183, 4.545, 10.235], [7.083, 0.251, 7.197], [10.049, 4.446, 5.36], [3.766, 8.729, 5.805], [8.117, 10.075, 2.439], [4.239, 7.631, 9.326], [8.041, 6.651, 0.637], [2.959, 10.729, 4.178], [1.246, 10.243, 1.607], [10.423, 2.315, 0.572], [9.658, 9.829, 5.901], [8.291, 3.878, 0.945], [8.173, 8.353, 7.386], [4.538, 2.646, 0.03], [5.929, 9.665, 9.402], [8.619, 1.555, 2.199], [6.202, 5.543, 2.231], [3.02, 7.533, 1.435], [3.971, 4.252, 9.051], [3.156, 6.411, 7.231], [5.974, 6.593, 4.611], [3.98, 5.131, 3.781], [10.128, 8.074, 1.11], [5.388, 10.393, 5.22], [0.312, 10.44, 8.8], [8.917, 0.669, 9.104]], "Si": [[7.57, 0.525, 2.93], [2.95, 3.937, 3.441], [4.371, 8.415, 1.756], [3.718, 10.354, 5.552], [10.474, 5.445, 9.039], [0.065, 7.261, 4.443], [5.615, 5.335, 3.714], [1.649, 9.609, 9.303], [0.403, 2.953, 10.355], [10.377, 0.812, 8.409], [7.019, 7.157, 7.606], [2.603, 10.748, 0.91], [9.133, 7.608, 10.871], [5.26, 3.602, 9.818], [10.798, 4.528, 3.935], [6.565, 0.481, 5.697], [3.112, 2.722, 0.757], [1.632, 5.861, 6.845], [6.229, 3.399, 5.767], [9.301, 2.913, 1.654], [5.673, 8.163, 9.935], [8.651, 8.616, 5.819]], "Sr": [[4.537, 0.565, 8.808], [9.716, 10.578, 0.693], [7.614, 7.771, 2.742], [1.656, 2.043, 5.73]]}}, "run_times": ["melt and quench on the learned potential PET-MAD-S 1.6 (with VASP's single points, to correct its pressure), 6 runs (98 to 101 atoms): 2,470 to 3,075 s each on 4 vCPUs (Intel Xeon).", "r²SCAN+rVV10 relaxation in VASP, 6 runs (98 to 101 atoms): 201 to 512 s each on 16 vCPUs (AMD EPYC, Intel Xeon).", "r²SCAN response to a field in VASP, 4 runs (98 to 101 atoms): 703 to 1,437 s each on 16 vCPUs (AMD EPYC, Intel Xeon).", "r²SCAN+rVV10 force constants in VASP, 4 runs (98 to 101 atoms): 583 to 713 s each on 16 vCPUs (AMD EPYC).", "r²SCAN+rVV10 elastic constants in VASP, 5 runs (98 to 101 atoms): 542 to 965 s each on 16 vCPUs (AMD EPYC, Intel Xeon).", "HSE06 levels in VASP, 4 runs (98 to 101 atoms): 107 to 172 s each on 16 vCPUs (AMD EPYC, Intel Xeon).", "r²SCAN optical spectrum in VASP, 4 runs (98 to 101 atoms): 374 to 590 s each on 16 vCPUs (AMD EPYC, Intel Xeon).", "r²SCAN response to a field in VASP (again, by damped steps, as the Born charges had missed their sum rule) (98 atoms): 843 s on 16 vCPUs (Intel Xeon).", "r²SCAN+rVV10 elastic constants in VASP, with no result: 882 s on 16 vCPUs (AMD EPYC)."]}